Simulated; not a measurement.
{"formula": "Ba3Si4P6", "space_group": "P2_1/m", "property": "infrared spectrum", "method": {"name": "r²SCAN, from the harmonic vibrations at Γ and the Born charges", "program": "dft", "known_error": "In our tests of r²SCAN on 200 measured infrared and Raman lines of 41 crystals, half of the frequencies were within 1.6% and nine in ten within 7%, soft ones worst, but no intensity was compared with a measurement."}, "notes": ["By symmetry, the optical modes are 23Ag + 16Bg, seen in Raman spectra alone; and 15Au + 21Bu, seen in infrared spectra alone.", "Only a few kinds of bond are examined in naming a mode's motion, so it may also stretch others.", "The lines are at their harmonic, transverse frequencies. Stability away from Γ wasn't calculated. Intensities are areas, averaged over directions and for a mole of the formula as it's written. A relative one has the largest as 100, and is null where symmetry forbids the line. Brackets give the direction of the field that is absorbed. Only the main shares of the kinetic energy are given."], "caution": "Some of these results are doubtful; see the notes after them.", "structure": {"cell": {"a": 7.548, "b": 7.334, "c": 11.597, "beta": 99.36}, "sites": [["Ba", "2e", 0.0016, 0.25, 0.0062], ["Ba", "2e", 0.4124, 0.25, 0.6481], ["Ba", "2e", 0.9083, 0.25, 0.6371], ["Si", "2e", 0.3228, 0.25, 0.2974], ["Si", "2e", 0.8261, 0.25, 0.2974], ["Si", "4f", 0.4773, 0.5785, 0.9097], ["P", "2e", 0.1036, 0.25, 0.413], ["P", "2e", 0.6031, 0.25, 0.4133], ["P", "4f", 0.2024, 0.5022, 0.8178], ["P", "4f", 0.2936, 0.0023, 0.1822]], "relaxed_in": "r²SCAN", "starting_structure": "a measured one from the Crystallography Open Database"}, "values": {"infrared_active_lines": 36, "strongest_line_cm-1": 452, "its_intensity_km_per_mol": 855, "total_intensity_km_per_mol": 5680, "highest_polar_longitudinal_frequency_cm-1": 502, "lines": [{"frequency_cm-1": 21, "symmetry": "Au (∥ b)", "relative_intensity": 25, "raman_active": false, "kinetic_energy": "P 59%, Ba 32%"}, {"frequency_cm-1": 37, "symmetry": "Au (∥ b)", "relative_intensity": 2, "raman_active": false, "kinetic_energy": "Ba 89%"}, {"frequency_cm-1": 37, "symmetry": "Bg", "relative_intensity": null, "raman_active": true, "kinetic_energy": "Ba 98%"}, {"frequency_cm-1": 49, "symmetry": "Bg", "relative_intensity": null, "raman_active": true, "kinetic_energy": "Ba 92%"}, {"frequency_cm-1": 51, "symmetry": "Ag", "relative_intensity": null, "raman_active": true, "kinetic_energy": "Ba 97%"}, {"frequency_cm-1": 62, "symmetry": "Ag", "relative_intensity": null, "raman_active": true, "kinetic_energy": "Ba 98%"}, {"frequency_cm-1": 65, "symmetry": "Au (∥ b)", "relative_intensity": 1, "raman_active": false, "kinetic_energy": "Ba 95%"}, {"frequency_cm-1": 67, "symmetry": "Bu (⊥ b)", "relative_intensity": 1, "raman_active": false, "kinetic_energy": "Ba 95%"}, {"frequency_cm-1": 69, "symmetry": "Ag", "relative_intensity": null, "raman_active": true, "kinetic_energy": "Ba 98%"}, {"frequency_cm-1": 71, "symmetry": "Bu (⊥ b)", "relative_intensity": 0, "raman_active": false, "kinetic_energy": "Ba 98%"}, {"frequency_cm-1": 79, "symmetry": "Ag", "relative_intensity": null, "raman_active": true, "kinetic_energy": "Ba 99%"}, {"frequency_cm-1": 81, "symmetry": "Ag", "relative_intensity": null, "raman_active": true, "kinetic_energy": "Ba 93%"}, {"frequency_cm-1": 82, "symmetry": "Bg", "relative_intensity": null, "raman_active": true, "kinetic_energy": "P 81%, Si 16%"}, {"frequency_cm-1": 94, "symmetry": "Bu (⊥ b)", "relative_intensity": 3, "raman_active": false, "kinetic_energy": "Ba 83%"}, {"frequency_cm-1": 99, "symmetry": "Bu (⊥ b)", "relative_intensity": 11, "raman_active": false, "kinetic_energy": "Ba 52%, P 28%, Si 21%"}, {"frequency_cm-1": 103, "symmetry": "Au (∥ b)", "relative_intensity": 6, "raman_active": false, "kinetic_energy": "P 77%, Si 16%"}, {"frequency_cm-1": 107, "symmetry": "Bg", "relative_intensity": null, "raman_active": true, "kinetic_energy": "P 82%, Ba 18%"}, {"frequency_cm-1": 108, "symmetry": "Ag", "relative_intensity": null, "raman_active": true, "kinetic_energy": "Ba 85%"}, {"frequency_cm-1": 113, "symmetry": "Bu (⊥ b)", "relative_intensity": 16, "raman_active": false, "kinetic_energy": "Ba 77%"}, {"frequency_cm-1": 113, "symmetry": "Bg", "relative_intensity": null, "raman_active": true, "kinetic_energy": "Ba 75%, P 25%"}, {"frequency_cm-1": 116, "symmetry": "Au (∥ b)", "relative_intensity": 9, "raman_active": false, "kinetic_energy": "P 45%, Si 41%"}, {"frequency_cm-1": 123, "symmetry": "Ag", "relative_intensity": null, "raman_active": true, "kinetic_energy": "P 51%, Si 41%"}, {"frequency_cm-1": 123, "symmetry": "Bu (⊥ b)", "relative_intensity": 41, "raman_active": false, "kinetic_energy": "Ba 51%, P 25%, Si 23%"}, {"frequency_cm-1": 134, "symmetry": "Au (∥ b)", "relative_intensity": 0, "raman_active": false, "kinetic_energy": "P 66%, Si 34%"}, {"frequency_cm-1": 149, "symmetry": "Bu (⊥ b)", "relative_intensity": 2, "raman_active": false, "kinetic_energy": "P 49%, Si 38%"}, {"frequency_cm-1": 151, "symmetry": "Bg", "relative_intensity": null, "raman_active": true, "kinetic_energy": "P 68%, Si 32%"}, {"frequency_cm-1": 163, "symmetry": "Ag", "relative_intensity": null, "raman_active": true, "kinetic_energy": "P 65%, Si 32%"}, {"frequency_cm-1": 164, "symmetry": "Bg", "relative_intensity": null, "raman_active": true, "kinetic_energy": "P 72%, Si 21%"}, {"frequency_cm-1": 169, "symmetry": "Au (∥ b)", "relative_intensity": 0, "raman_active": false, "kinetic_energy": "P 68%, Si 29%"}, {"frequency_cm-1": 172, "symmetry": "Ag", "relative_intensity": null, "raman_active": true, "kinetic_energy": "P 56%, Si 40%"}, {"frequency_cm-1": 190, "symmetry": "Bg", "relative_intensity": null, "raman_active": true, "kinetic_energy": "P 82%, Si 18%"}, {"frequency_cm-1": 191, "symmetry": "Bg", "relative_intensity": null, "raman_active": true, "kinetic_energy": "Si 53%, P 45%"}, {"frequency_cm-1": 193, "symmetry": "Au (∥ b)", "relative_intensity": 0, "raman_active": false, "kinetic_energy": "P 75%, Si 25%"}, {"frequency_cm-1": 194, "symmetry": "Bu (⊥ b)", "relative_intensity": 19, "raman_active": false, "kinetic_energy": "P 52%, Si 44%"}, {"frequency_cm-1": 203, "symmetry": "Ag", "relative_intensity": null, "raman_active": true, "kinetic_energy": "P 68%, Si 29%"}, {"frequency_cm-1": 203, "symmetry": "Au (∥ b)", "relative_intensity": 0, "raman_active": false, "kinetic_energy": "P 87%"}, {"frequency_cm-1": 206, "symmetry": "Bu (⊥ b)", "relative_intensity": 17, "raman_active": false, "kinetic_energy": "P 69%, Si 26%"}, {"frequency_cm-1": 214, "symmetry": "Au (∥ b)", "relative_intensity": 24, "raman_active": false, "kinetic_energy": "P 52%, Si 46%"}, {"frequency_cm-1": 217, "symmetry": "Bg", "relative_intensity": null, "raman_active": true, "kinetic_energy": "P 79%, Si 21%"}, {"frequency_cm-1": 234, "symmetry": "Ag", "relative_intensity": null, "raman_active": true, "kinetic_energy": "P 67%, Si 32%"}, {"frequency_cm-1": 240, "symmetry": "Bu (⊥ b)", "relative_intensity": 0, "raman_active": false, "kinetic_energy": "P 76%, Si 22%"}, {"frequency_cm-1": 241, "symmetry": "Ag", "relative_intensity": null, "raman_active": true, "kinetic_energy": "P 79%, Si 18%"}, {"frequency_cm-1": 242, "symmetry": "Bu (⊥ b)", "relative_intensity": 6, "raman_active": false, "kinetic_energy": "P 80%, Si 18%"}, {"frequency_cm-1": 243, "symmetry": "Bg", "relative_intensity": null, "raman_active": true, "kinetic_energy": "P 75%, Si 20%"}, {"frequency_cm-1": 246, "symmetry": "Ag", "relative_intensity": null, "raman_active": true, "kinetic_energy": "P 82%"}, {"frequency_cm-1": 259, "symmetry": "Au (∥ b)", "relative_intensity": 0, "raman_active": false, "kinetic_energy": "P 56%, Si 43%"}, {"frequency_cm-1": 283, "symmetry": "Bu (⊥ b)", "relative_intensity": 16, "raman_active": false, "kinetic_energy": "P 62%, Si 37%"}, {"frequency_cm-1": 297, "symmetry": "Ag", "relative_intensity": null, "raman_active": true, "kinetic_energy": "P 76%, Si 24%"}, {"frequency_cm-1": 299, "symmetry": "Bu (⊥ b)", "relative_intensity": 0, "raman_active": false, "kinetic_energy": "Si 61%, P 39%", "motion": "stretches Si–Si"}, {"frequency_cm-1": 344, "symmetry": "Bu (⊥ b)", "relative_intensity": 0, "raman_active": false, "kinetic_energy": "P 95%", "motion": "stretches Si–P"}, {"frequency_cm-1": 344, "symmetry": "Ag", "relative_intensity": null, "raman_active": true, "kinetic_energy": "P 97%"}, {"frequency_cm-1": 348, "symmetry": "Ag", "relative_intensity": null, "raman_active": true, "kinetic_energy": "P 96%", "motion": "stretches Si–P"}, {"frequency_cm-1": 353, "symmetry": "Bu (⊥ b)", "relative_intensity": 2, "raman_active": false, "kinetic_energy": "P 96%"}, {"frequency_cm-1": 371, "symmetry": "Bg", "relative_intensity": null, "raman_active": true, "kinetic_energy": "P 65%, Si 35%"}, {"frequency_cm-1": 382, "symmetry": "Ag", "relative_intensity": null, "raman_active": true, "kinetic_energy": "Si 75%, P 25%", "motion": "stretches Si–P"}, {"frequency_cm-1": 387, "symmetry": "Bu (⊥ b)", "relative_intensity": 14, "raman_active": false, "kinetic_energy": "Si 69%, P 31%", "motion": "stretches Si–P"}, {"frequency_cm-1": 391, "symmetry": "Bu (⊥ b)", "relative_intensity": 99, "raman_active": false, "kinetic_energy": "Si 53%, P 47%", "motion": "stretches Si–P"}, {"frequency_cm-1": 394, "symmetry": "Ag", "relative_intensity": null, "raman_active": true, "kinetic_energy": "P 51%, Si 49%", "motion": "stretches Si–P"}, {"frequency_cm-1": 403, "symmetry": "Au (∥ b)", "relative_intensity": 0, "raman_active": false, "kinetic_energy": "P 63%, Si 37%", "motion": "stretches Si–P"}, {"frequency_cm-1": 420, "symmetry": "Bu (⊥ b)", "relative_intensity": 38, "raman_active": false, "kinetic_energy": "P 53%, Si 47%", "motion": "stretches Si–P"}, {"frequency_cm-1": 422, "symmetry": "Ag", "relative_intensity": null, "raman_active": true, "kinetic_energy": "Si 54%, P 45%", "motion": "stretches Si–P"}, {"frequency_cm-1": 424, "symmetry": "Bu (⊥ b)", "relative_intensity": 76, "raman_active": false, "kinetic_energy": "Si 53%, P 47%", "motion": "stretches Si–P"}, {"frequency_cm-1": 434, "symmetry": "Bg", "relative_intensity": null, "raman_active": true, "kinetic_energy": "Si 61%, P 39%", "motion": "stretches Si–P"}, {"frequency_cm-1": 439, "symmetry": "Ag", "relative_intensity": null, "raman_active": true, "kinetic_energy": "Si 60%, P 39%", "motion": "stretches Si–P and Si–Si"}, {"frequency_cm-1": 441, "symmetry": "Au (∥ b)", "relative_intensity": 0, "raman_active": false, "kinetic_energy": "Si 61%, P 39%", "motion": "stretches Si–P"}, {"frequency_cm-1": 452, "symmetry": "Au (∥ b)", "relative_intensity": 100, "raman_active": false, "kinetic_energy": "Si 61%, P 39%", "motion": "stretches Si–P"}, {"frequency_cm-1": 467, "symmetry": "Bg", "relative_intensity": null, "raman_active": true, "kinetic_energy": "Si 66%, P 34%", "motion": "stretches Si–P"}, {"frequency_cm-1": 468, "symmetry": "Bu (⊥ b)", "relative_intensity": 51, "raman_active": false, "kinetic_energy": "Si 60%, P 40%", "motion": "stretches Si–P"}, {"frequency_cm-1": 476, "symmetry": "Ag", "relative_intensity": null, "raman_active": true, "kinetic_energy": "Si 87%", "motion": "stretches Si–Si"}, {"frequency_cm-1": 477, "symmetry": "Au (∥ b)", "relative_intensity": 0, "raman_active": false, "kinetic_energy": "Si 66%, P 34%", "motion": "stretches Si–P"}, {"frequency_cm-1": 477, "symmetry": "Ag", "relative_intensity": null, "raman_active": true, "kinetic_energy": "Si 66%, P 34%", "motion": "stretches Si–P"}, {"frequency_cm-1": 486, "symmetry": "Bu (⊥ b)", "relative_intensity": 82, "raman_active": false, "kinetic_energy": "Si 67%, P 33%", "motion": "stretches Si–P"}, {"frequency_cm-1": 487, "symmetry": "Bg", "relative_intensity": null, "raman_active": true, "kinetic_energy": "Si 85%, P 15%", "motion": "stretches Si–Si and Si–P"}, {"frequency_cm-1": 487, "symmetry": "Bg", "relative_intensity": null, "raman_active": true, "kinetic_energy": "Si 72%, P 28%", "motion": "stretches Si–P"}, {"frequency_cm-1": 499, "symmetry": "Ag", "relative_intensity": null, "raman_active": true, "kinetic_energy": "Si 66%, P 34%", "motion": "stretches Si–P"}]}, "ground_state": {"method": "r²SCAN", "program": "dft", "energy_above_hull_meV_per_atom": 0, "magnetic_order": "none"}, "notes_on_the_results": {"notes": ["The second strongest line, at 391 cm⁻¹, is 99% as strong as the strongest, so a small error could make them change places.", "The Born charges, as means over directions and each element's atoms, are 2.96 for Ba, 1.58 for Si and −2.53 for P. A line's dipole needn't follow from the mean Born charges, since their principal values run from 1.94 to 3.60 for Ba, from 0.42 to 2.99 for Si and from −3.69 to −1.79 for P.", "The polar mode at 21 cm⁻¹ is so soft that a small error in the forces would move it far.", "The remaining notes are on the crystal's structure and ground state.", "At its size, the gap in r²SCAN is typically 20 to 40% too narrow, by our tests, and can be under half the real one."]}, "run_times": {"this_property": ["r²SCAN DFPT Γ-point phonons, permittivity and Born charges with their ground state (26 atoms, 60 k-points, further k-points of its own for the field's response): 5.7 min on 16 vCPUs (AMD EPYC).", "r²SCAN DFPT Γ-point phonons with their ground state (26 atoms, 224 k-points): 13 s on one H100 GPU.", "Together these used 92 vCPU-minutes and 13 s of an H100."]}}